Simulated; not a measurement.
{"formula": "Sc3Mg2", "space_group": "P4/mmm", "property": "surface energy and work function", "of": {"face": "(1 0 1)", "termination": "ScMg, with ScMg at 0.69 Å and 2 Sc at 1.39 Å beneath it as cut"}, "method": {"name": "r²SCAN on a slab", "program": "dft", "known_error": "In our r²SCAN tests on four faces of Fe and Ni, work functions were 0.25 to 1.0 eV too low, and Fe's mean surface energy matched measurement; other magnets' are untested."}, "notes": ["The slab was started in the crystal's magnetic order, and no other was tried at the face.", "The surface stress is rough: in our test on one face of a metal, it went from 0.8 to 1.9 N/m with the mesh and the thickness.", "The moments are sizes, for each element's outermost atoms, however deep those lie. Each is within a sphere whose radius is about 0.4 of its atom's shortest bond, so a change in that bond at the face changes the value by that alone.", "The cut breaks 23.6 Sc–Mg (3.11 to 3.13 Å), 14.7 Sc–Sc (3.21 to 3.55 Å) and 5.9 Mg–Mg (3.55 Å) bonds per nm², for the two new faces together.", "The slab is bare and stoichiometric. A learned potential (PET-OMat) chose its cut and starting positions, from which r²SCAN relaxed it, with its middle held. A reconstruction may have been missed, and no other thickness was tried.", "The remaining notes are on the crystal's structure and ground state.", "r²SCAN can give a metal moments that are too large, or that the real one lacks, and can choose the wrong order."], "caution": "The crystal's structure or ground state is in some doubt; see the notes after the results.", "values": {"surface_energy_J_per_m2": 1.19, "work_function_eV": 3.34, "tensile_surface_stress_averaged_over_directions_N_per_m": 1.5, "outer_atoms_move_out_from_slab_middle_A": {"Sc": -0.24, "Mg": 0.09}, "moment_within_spheres_of_topmost_atoms_μB": {"Sc": 0.28}, "their_moment_within_spheres_in_the_crystal_μB": {"Sc": 0.43}}, "structure": {"cell": {"a": 3.55, "c": 18.798}, "sites": [["Sc", "1a", 0, 0, 0], ["Sc", "1d", 0.5, 0.5, 0.5], ["Sc", "2g", 0, 0, 0.1955], ["Sc", "2g", 0, 0, 0.3938], ["Mg", "2h", 0.5, 0.5, 0.0978], ["Mg", "2h", 0.5, 0.5, 0.2944]], "relaxed_in": "r²SCAN", "starting_structure": "a calculated one from the Alexandria database", "slab": {"atoms": 40, "thickness_A": 14.0, "surface_cell": {"a": 3.55, "b": 19.13, "gamma": 90.0}}}, "ground_state": {"method": "r²SCAN", "program": "dft", "energy_above_hull_meV_per_atom": 12, "magnetic_order": "antiferromagnetic"}, "notes_on_the_results": {"notes": ["The remaining notes are on the crystal's structure and ground state.", "Against the structure on which the magnetic orders were first compared, the lowest one's relaxation strains the crystal by up to 2.5% and shifts atoms by up to 0.07 Å."]}, "run_times": {"this_property": ["The learned potential PET-OMat, first guess at the structure, which DFT may not use (10 atoms): 15 s on 4 vCPUs (Intel Xeon).", "The learned potential PET-OMat, screening and relaxations of candidate slabs, 3 runs (at most 96 atoms): from 36 s (1 face) to 2.9 min (15 faces) on 16 vCPUs, summing to 4.4 min.", "r²SCAN relaxation in a fixed cell, 5 runs (spin-polarised, cell with vacuum): from 18 s (10 atoms, 121 k-points, 4 steps) to 18 min (40 atoms, 22 k-points, 5 steps) on 16 vCPUs, summing to 39 min.", "r²SCAN single point, 8 runs (spin-polarised): from 18 s (10 atoms, 256 k-points, cell with vacuum) to 14 min (40 atoms, 48 k-points, cell with vacuum) on 16 vCPUs, summing to 30 min.", "Together these used 19 vCPU-hours.", "These runs were for 5 cuts of its faces together."]}}